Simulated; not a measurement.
{"formula": "ZnTe", "space_group": "F-43m", "property": "point defect", "of": {"defect": "Sb on Te's site"}, "method": {"name": "r²SCAN+rVV10 supercell at one k-point, searched from several starting structures in PBEsol, corrected for its size, and set against HSE06's band edges", "program": "VASP 6.6.1, with our DFT code for the band edges and the permittivity, and pydefect 0.10.1 for the correction", "known_error": "Twenty-four acceptors' levels were 0.26 eV from measured ones on average, and mostly too deep, and localised holes were up to 0.8 eV too deep; formation energies were 0.5 eV off for Schottky and Frenkel pairs, nearly all in halides, and a like calculation of neutral oxygen vacancies was 0.8 eV off."}, "notes": ["Charges from +1 to −1 were calculated, in a supercell of 54 atoms whose images lie 12.9 Å apart. There, at one mean-value k-point, away from Γ, VASP relaxed seven defect structures with PBEsol, and then, with r²SCAN+rVV10, the best at each charge that the defect held. A relaxation stops, often at its first step in the second functional, once it is predicted to gain under 4 meV more in the first or 8 meV in the second, and that gain is counted. One that runs out of steps may have up to 50 meV left. The size correction (after Kumagai and Oba) uses a static permittivity of 10.3.", "Only the nearest neighbours are listed, so longer bonds may be left out.", "The remaining notes are on the crystal's structure and ground state.", "The gap in r²SCAN+rVV10 is typically 20 to 30% too narrow, by our tests.", "With spin–orbit coupling a gap in r²SCAN+rVV10 is usually too narrow, so it needn't be nearer the real one than the gap without."], "caution": "Some of these results are doubtful; see the notes after them.", "values": {"host_band_gap_eV": 2.32, "stable_charges": [0, -1], "further_charges_may_be_stable": true, "transition_levels": [{"charges": "0/-1", "above_valence_band_eV": null, "below_conduction_band_eV": null}], "formation_energy_with_fermi_level_at_valence_band_top_eV": {"0": null, "-1": 1.3}, "formation_energy_with_fermi_level_in_mid_gap_eV": 0.14, "growth_for_these_energies": {"favours_the_defect": "most", "chemical_potentials_from_elements_at_0_K_eV": {"Sb": -0.06, "Te": -1.02}, "in_equilibrium_with": ["solid ZnSb from the Materials Project"]}, "unpaired_electrons": {"0": 1, "-1": 0}}, "structure": {"cell": {"a": 6.082}, "sites": [["Zn", "4a", 0, 0, 0], ["Te", "4c", 0.25, 0.25, 0.25]], "relaxed_in": "r²SCAN+rVV10", "starting_structure": "a measured one from the Crystallography Open Database"}, "ground_state": {"method": "r²SCAN+rVV10", "program": "our DFT code", "energy_above_hull_meV_per_atom": 0, "magnetic_order": "none"}, "notes_on_the_results": {"notes": ["Aligned by the mean electrostatic potential, HSE06's valence-band top lies 0.26 eV below r²SCAN+rVV10's, and its conduction-band bottom 0.22 eV above r²SCAN+rVV10's, whose gap is 1.84 eV with the supercell's settings. These values leave out spin–orbit coupling, which narrows the ground state's gap by 0.28 eV. Unless it is said below, a deep level stays put while those edges move, so its depth changes by that edge's shift.", "With r²SCAN+rVV10, VASP also ran the states that are stable or nearly so in a larger supercell, of 128 atoms whose images lie 17.2 Å apart, but at a charge of 0, a carrier that was held in the first cell didn't stay localised there. So they all keep the first cell's energies, of which that state's is less sure than usual.", "It isn't known whether the defect can turn positive.", "At a charge of −1, it has 4 Zn at 2.54 Å, where Te had 4 Zn at 2.63 Å. At a charge of 0 the defect has the localised hole. 30% of its orbital is on one Sb, with 21% in all on two Te and 9% on one Zn, up to 4.3 Å away. The Sb's 4 bonds to Zn, of 2.54 Å, change by between −0.01 and +0.28 Å.", "The following capture's numbers are only for information, and aren't settled, since the energy of one of its two charges isn't. At a charge of 0 the defect can capture an electron from the conduction-band bottom, which frees 1.79 eV. The atoms then move, by 3.2 amu^½ Å in mass-weighted distance, and give 0.45 eV to phonons, so the emission peaks at 1.34 eV. Of that relaxation, 0.07 eV is the correction for the cell's size, mostly for the ions' polarisation beyond it. The motion and its forces are only those within the cell. By the forces that set off that motion, the phonons' mean energy is 20 meV, and so the Huang–Rhys factor is 22. That makes the band 0.23 eV wide at half its height in the cold, and 0.37 eV at 300 K. The two states' parabolas cross 1.00 eV up, which is the classical barrier to capture without light. Any error in HSE06's gap passes into these energies.", "At a charge of 0 the hole was trapped only in the first supercell, so it may be shallow, and that charge's energy and levels aren't settled.", "These numbers aren't settled, and are only for information. With the Fermi level at the valence-band top, the formation energy came out at 0.77 eV at a charge of 0. A localised carrier's energy is from an orbital of the distorted cell without it, and moves with its band edge from r²SCAN to HSE06. Counted from the valence-band top, the runs put the level (0/−1) at 0.53 eV.", "With the Fermi level less than 1.02 eV below the conduction-band bottom its energy is below zero, so it would form until it had pushed the Fermi level back."]}, "run_times": {"this_property": ["Our DFT code, r²SCAN single point, 2 runs (2 atoms): 4 s (6×6×6 k-mesh) and 5 s (9×9×9 k-mesh) on 4 vCPUs (AMD EPYC).", "Our DFT code, r²SCAN single point with band energies, 3 runs (2 atoms): from 3 s (6×6×6 k-mesh, bands at 9 k-points) to 4 s (6×6×6 k-mesh, bands at 45 k-points) on 4 vCPUs (AMD EPYC), summing to 10 s.", "Our DFT code, HSE06 single point with band energies (2 atoms, 6×6×6 k-mesh, bands at 3 k-points): 14 s on 16 vCPUs (AMD EPYC).", "Our DFT code, r²SCAN DFPT Γ-point phonons, permittivity and Born charges with their ground state (2 atoms, 7×7×7 k-mesh, 7×7×7 k-mesh for the density and further k-points of its own for the field's response): 13 s on 4 vCPUs (AMD EPYC).", "pydefect, finite-size charge corrections, 12 runs: 2 to 3 s each on 4 vCPUs, summing to 32 s.", "Its runs, timed or not, include those on the perfect crystal, and any on an element, but not those behind its hull of competing phases."]}}